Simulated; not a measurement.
{"formula": "KH4C2PO6", "space_group": "P2_1", "property": "spin–orbit splittings at the band edges", "method": {"name": "r²SCAN with spin–orbit coupling", "program": "dft", "known_error": "In our tests on 11 semiconductors with no atom heavier than tellurium, r²SCAN's split-off energies were typically 5% under the measured ones (in Carrier and Wei, arXiv:cond-mat/0403409), while its gaps are usually too narrow, and its spin splittings have had only one test against measurement (Sakano et al., arXiv:1205.3005)."}, "notes": ["The bands, and so the gap, were made self-consistent with spin–orbit coupling, with no atom moved.", "Coordinates of k are in the reciprocal axes of the conventional cell.", "The remaining notes are on the crystal's structure and ground state.", "The gap in r²SCAN is typically 20 to 30% too narrow, by our tests."], "structure": {"cell": {"a": 7.89, "b": 4.591, "c": 8.589, "beta": 100.09}, "sites": [["K", "2a", 0.2136, 0, 0.0305], ["H", "2a", 0.0492, 0.3714, 0.7137], ["H", "2a", 0.2142, 0.2611, 0.4991], ["H", "2a", 0.3813, 0.3989, 0.4077], ["H", "2a", 0.4781, 0.1029, 0.792], ["C", "2a", 0.1343, 0.5863, 0.33], ["C", "2a", 0.2691, 0.4602, 0.4583], ["P", "2a", 0.3692, 0.5536, 0.7617], ["O", "2a", 0.0579, 0.8196, 0.3699], ["O", "2a", 0.1012, 0.4705, 0.199], ["O", "2a", 0.2129, 0.4367, 0.8205], ["O", "2a", 0.318, 0.6643, 0.583], ["O", "2a", 0.4549, 0.8095, 0.8524], ["O", "2a", 0.4941, 0.8078, 0.2454]], "relaxed_in": "r²SCAN", "starting_structure": "a measured one from the Crystallography Open Database"}, "values": {"r²SCAN_gap_without_the_coupling_eV": 5.75, "r²SCAN_gap_with_the_coupling_eV": 5.75, "valence_top_at": "Γ", "conduction_bottom_at": "zone-boundary point k = (0.5, 0, −0.5)", "valence_spin_splitting_meV": 0, "valence_spin_splitting_coefficient_α_eV_Å": "under 0.05", "conduction_spin_splitting_meV": 0, "conduction_spin_splitting_coefficient_α_eV_Å": "under 0.05"}, "ground_state": {"method": "r²SCAN", "program": "dft", "energy_above_hull_meV_per_atom": 101, "magnetic_order": "none"}, "notes_on_the_results": {"notes": ["Without the coupling, neither edge is a threefold level that lies clear of the other bands, so no split-off energy is given.", "Spins at the valence edge: the band's two branches lie within 1 meV of each other. Near Γ they have no splitting that is linear in k, or one with a coefficient under 0.05 eV Å.", "Spins at the conduction edge: the band's two branches lie within 1 meV of each other. Near the zone-boundary point k = (0.5, 0, −0.5) they have no splitting that is linear in k, or one with a coefficient under 0.05 eV Å."]}, "run_times": {"this_property": ["r²SCAN+SOC single point with band energies (28 atoms, 32 k-points, with a search for the band edges over many further k-points): 83 s on 16 vCPUs (AMD EPYC)."]}}